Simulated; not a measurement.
{"formula": "Ag3Sn", "space_group": "Fm-3m", "property": "surface energy and work function", "of": {"face": "(1 1 1)", "terminations": ["Sn, with Ag at 0.97 Å beneath it as cut", "Ag, with Ag at 0.97 Å and Ag at 1.94 Å beneath it as cut"]}, "method": {"name": "r²SCAN on a slab", "program": "dft", "known_error": "In our r²SCAN tests, work functions were 0.2 eV too low on average and up to 0.7 (37 faces of 16 crystals), and five elements' mean surface energies within 21% of measurement; compounds' are untested."}, "notes": ["The surface stress is rough: in our test on one face of a metal, it went from 0.8 to 1.9 N/m with the mesh and the thickness.", "The cut breaks 35.8 Ag–Sn (2.91 to 3.36 Å) and 25.5 Ag–Ag (2.91 to 3.36 Å) bonds per nm², for the two new faces together.", "The slab's two sides differ, so its energy and stress are their means, and any pair of numbers is in the order of the terminations.", "The slab is bare and stoichiometric. A learned potential (PET-OMat) chose its cut and starting positions, from which r²SCAN relaxed it, with its middle held. A reconstruction may have been missed, and no other thickness was tried.", "The values leave out spin–orbit coupling.", "The remaining notes are on the crystal's structure and ground state.", "r²SCAN puts grey tin, the reference for Sn, about 0.1 eV per atom too far below white tin, the metal (against the real difference in Mehl et al., arXiv:2010.07168). So a metal's formation energy can be about 0.1 eV too high for each Sn atom, as our fit to measured intermetallics also finds, with a wide scatter. That changes its energy above the hull only where elemental Sn is a competing phase."], "caution": "The crystal's structure or ground state is in some doubt; see the notes after the results.", "structure": {"cell": {"a": 6.723}, "sites": [["Ag", "4a", 0, 0, 0], ["Ag", "8c", 0.25, 0.25, 0.25], ["Sn", "4b", 0.5, 0.5, 0.5]], "relaxed_in": "r²SCAN", "starting_structure": "a calculated one from the Alexandria database", "slab": {"atoms": 16, "thickness_A": 15.5, "surface_cell": {"a": 4.75, "b": 4.75, "gamma": 120.0}}}, "values": {"mean_surface_energy_J_per_m2": 0.9, "work_function_eV": [4.56, 4.12], "mean_tensile_surface_stress_averaged_over_directions_N_per_m": 1.7, "outer_atoms_move_out_from_slab_middle_A": [{"Sn": -0.06}, {"Ag": -0.28}]}, "ground_state": {"method": "r²SCAN", "program": "dft", "energy_above_hull_meV_per_atom": 55, "magnetic_order": "none"}, "notes_on_the_results": {"notes": ["Another cut of this face gives 0.75 J/m².", "Another cut of this face gives 0.83 J/m².", "The remaining notes are on the crystal's structure and ground state.", "Another structure of this formula, one built by analogy in space group Cmcm, lies 37 meV per atom below the crystal.", "Another structure of this formula, a measured one (COD 9011118) in space group Pmmn, lies 35 meV per atom below the crystal."]}, "run_times": {"this_property": ["The learned potential PET-OMat, first guess at the structure, which DFT may not use (4 atoms): 7 s on 4 vCPUs (AMD EPYC).", "The learned potential PET-OMat, screening and relaxations of candidate slabs, 3 runs (at most 112 atoms): from 38 s (1 face) to 69 s (8 faces) on 16 vCPUs, summing to 2.7 min.", "r²SCAN relaxation in a fixed cell, 5 runs (cell with vacuum, 4 steps): from 16 s (16 atoms, 64 k-points) to 54 s (40 atoms, 32 k-points) on 16 vCPUs (AMD EPYC), summing to 3.3 min.", "r²SCAN single point, 7 runs: from 18 s (16 atoms, 144 k-points, cell with vacuum) to 76 s (40 atoms, 72 k-points, cell with vacuum) on 16 vCPUs (AMD EPYC), summing to 5.6 min.", "r²SCAN single point, 2 runs (4 atoms): 26 s (2,448 k-points) and 70 s (3,024 k-points) on 4 vCPUs (AMD EPYC).", "Together these used 3.2 vCPU-hours.", "These runs were for 5 cuts of its faces together."]}}